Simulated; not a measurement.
{"fragment": "Ni(iPr-dad)2", "formula": "NiC16H32N4", "abbreviations": {"iPr-dad": "1,4-diisopropyl-1,4-diazabutadiene, C8H16N2"}, "face": "NiAl(110)", "about": "Part of a network of reactions for the thermal atomic layer deposition of NiAl on itself. The slab was cut from the crystal at rev-vdW-DF2's lattice (a = 2.881 Å), and is 6.2 Å thick, with its lowest 50% of atoms held and Al and Ni outermost. In rev-vdW-DF2 it had the lowest surface energy of 8 endings of 5 low-index faces that aren't polar, each in its smallest cell, at chemical potentials midway between those of the film's equilibria with its two neighbouring solids. In rev-vdW-DF2's tests of this slab with Cl, CO and an adatom, a finer k-mesh than the energies' moved an energy of adsorption by up to 0.02 eV (1.2%), a wider cell (where the site was the same) by 0.01 eV (1.1%), and more held layers by 0.04 eV (2.9%), where the percentages are of those energies' mean size.", "method": "Plane-wave PAW DFT. rev-vdW-DF2 made the structures and vibrations, from starts that learned potentials proposed, and r²SCAN+rVV10, optB88-vdW and RPBE are single points on those structures. optB88-vdW is close kin to rev-vdW-DF2, so their agreement shows little, and RPBE has no dispersion, so it binds large fragments too weakly. A star marks what is adsorbed. Each fragment is alone in its cell on a clean face, where a film that grows is crowded and rough. Energies are electronic, with no zero-point energy unless they say so. The slab is Al56Ni56, with its lowest 56 atoms held, in a cell of 1.64 nm² by 27.5 Å, with a dipole correction. Its k-mesh is 2×2 shifted for structures and 3×3 for energies, which are extrapolated from a Gaussian smearing of 0.2 eV. Each energy had a search for lower electronic states. rev-vdW-DF2's also tested for a magnet, and the other methods have spin only where it found one. Free molecules and solids were relaxed in rev-vdW-DF2 too, in cells and meshes of their own, and each method has one cutoff for them and the slab. Atoms count as bonded within 1.22 times the sum of their covalent radii plus 0.1 Å, and hollows of different stacking aren't told apart. Wavenumbers are with the slab held still, so by the reduced mass the stretch of a bond to one of its atoms is too low, by up to about half where that atom is much the lighter.", "search": "The learned potential PET-MAD relaxed 112 starts, which were made by bringing the free molecule down onto the face, so a form that lies behind a barrier isn't among them. It then tried 96 changes to the lowest. Another learned potential relaxed 144 more starts. DFT relaxed 5 of the proposed structures. Its state came from none of those searches' starts, but from a second search or a saddle's descent. Its metal stayed off the slab. ", "known_errors": ["Against 9 binding energies of H, O and small molecules on Ru, Rh and Ir, derived from measurements, the mean absolute error was 0.33 eV (29% of the mean size) in rev-vdW-DF2, 0.49 (43%) in r²SCAN+rVV10, 0.33 (29%) in optB88-vdW and 0.29 (25%) in RPBE. In rev-vdW-DF2, all of them were too strong. RPBE's error is mostly that of NH₃ and two alkanes, which it binds too weakly or not at all. In rev-vdW-DF2, 7 differences between them of over 0.2 eV (0.61 on average) were 25% off, and 100% had the right sign. So rev-vdW-DF2 missed our pass mark (0.2 eV and 25%, with differences under 50% off and 85% right in sign). Trends between faces are barely tested. No measured case had a halogen, a precursor or a large ligand, or was on Mo or a compound.", "In all 26 whole reactions that were checked against tabulated enthalpies (of metal halides, carbonyls and RuO₄), all four methods put the way from the gaseous precursor to the film too far uphill, by a mean 1.6 to 1.9 eV a molecule (47% to 57% of the mean size). Their spread doesn't show this error, and how it's shared among the steps is unknown.", "A random 75 early fragments were searched again, about three times as hard and from another seed. In rev-vdW-DF2 that found a state over 0.1 eV lower (3% of a mean formation energy) in 6 of them, by at most 0.8 eV. The larger ones among them had had about 50 to 65 starts on PET-MAD, where later ones have 112."], "adsorption_energy_eV": {"reaction": "Ni(iPr-dad)2(g) → Ni(iPr-dad)2*", "rev-vdW-DF2": -1.76, "r²SCAN+rVV10": -2.03, "optB88-vdW": -1.95, "RPBE": 0.83, "range": "2.86 eV, 174% of their mean size (0.27 eV without RPBE)", "signs": "differ, but only by RPBE's"}, "formation_energy_eV": {"reaction": "Ni(solid) + 16 CH4(g) + 4 NH3(g) → Ni(iPr-dad)2* + 22 H2(g)", "rev-vdW-DF2": 13.98, "r²SCAN+rVV10": 15.85, "optB88-vdW": 13.45, "RPBE": 20.32, "range": "6.87 eV, 43% of their mean size (2.40 eV without RPBE)", "signs": "agree"}, "desorption": {"about": "Whole, by detailed balance with an ideal gas, assuming that every collision sticks with no barrier, on 15 sites a nm². It may react sooner. The adsorbate's atoms vibrate harmonically on a rigid slab, with imaginary modes and those under 50 cm⁻¹ raised to that, which understates the entropy of what is loosely bound.", "°C": [200, 300, 400], "rev-vdW-DF2_zero_point_change_on_adsorbing_eV": -0.02, "free_energy_of_adsorption_at_10_Pa_eV": {"rev-vdW-DF2": [-0.17, 0.16, 0.49], "r²SCAN+rVV10": [-0.44, -0.1, 0.22], "optB88-vdW": [-0.36, -0.03, 0.3]}, "log10_rate_constant_per_s": {"rev-vdW-DF2": [1.8, 5.0, 7.2], "r²SCAN+rVV10": [-1.0, 2.7, 5.2], "optB88-vdW": [-0.2, 3.4, 5.8], "range": [2.8, 2.3, 2.0]}, "unbound_at_this_structure_or_too_weakly_bound_for_a_rate_in": ["RPBE"]}, "in_rev-vdW-DF2": {"bonded": "Ni to 2 Al and 1 Ni; N to 1 Al (×2); C to 1 Ni", "bonds_to_the_slab_Å": {"Ni1–Ni(s)": [2.7], "Ni1–Al(s)": [2.81, 2.92], "N17–Al(s)": [1.99], "C41–Ni(s)": [2.08], "N43–Al(s)": [1.93]}, "own_bonds_Å": {"C2–C6": 1.53, "C6–C8": 1.53, "C6–N12": 1.46, "N12–C13": 1.28, "Ni1–C15": 1.94, "C13–C15": 1.46, "Ni1–N17": 1.96, "C15–N17": 1.4, "N17–C18": 1.51, "C18–C20": 1.53, "C18–C24": 1.52, "C28–C32": 1.53, "C32–C34": 1.53, "Ni1–N38": 1.91, "C32–N38": 1.48, "N38–C39": 1.31, "C39–C41": 1.44, "Ni1–N43": 2.02, "C41–N43": 1.47, "N43–C44": 1.5, "C44–C46": 1.53, "C44–C50": 1.53}, "bader_charge_e": -1.19, "bader_charges_e": {"Ni1": 0.62, "C2": 0.03, "C6": 0.36, "C8": 0.03, "N12": -1.1, "C13": 0.65, "C15": 0.23, "N17": -1.28, "C18": 0.29, "C20": 0.02, "C24": 0.01, "C28": 0.02, "C32": 0.34, "C34": 0.0, "N38": -1.12, "C39": 0.53, "C41": 0.12, "N43": -1.26, "C44": 0.32, "C46": -0.0, "C50": 0.01}, "work_function_eV": {"clean": 4.87, "with_it": 3.89}, "d_band_centre_of_the_bonded_atoms_when_clean_eV": -1.54, "largest_move_of_a_slab_atom_Å": 0.27, "wavenumbers_cm-1": "13 37 51 61 63 78 82 85 91 101 107 111 119 123 141 141 149 179 187 211 220 223 227 232 235 245 249 255 268 283 284 290 301 316 320 341 350 373 398 401 410 446 473 478 486 518 523 552 570 584 625 702 718 775 778 818 824 849 869 880 881 891 899 900 903 913 916 921 928 929 932 944 956 996 1006 1055 1090 1098 1099 1103 1106 1125 1128 1131 1142 1148 1149 1152 1218 1258 1286 1291 1293 1297 1305 1306 1318 1331 1340 1340 1342 1344 1349 1353 1358 1362 1363 1368 1389 1412 1417 1424 1428 1430 1432 1434 1435 1439 1442 1443 1445 1446 1455 1458 1459 1519 1615 2699 2826 2842 2903 2913 2917 2921 2925 2931 2938 2938 2941 2945 2958 2976 2985 2987 2988 2990 2992 2997 2998 3003 3004 3009 3014 3016 3018 3020 3043 3055 3069", "poses_and_their_eV_above_it_on_the_structures_mesh": [["Ni to 2 Al and 1 Ni; N to 1 Al (×2); C to 1 Ni", 0.0], ["no bond to the slab", 0.6], ["no bond to the slab", 0.69]], "structure_Å": "Ni1 0.00 0.00 2.39; C2 2.50 2.48 7.07; H3 3.36 2.71 6.43; H4 2.85 2.35 8.10; H5 1.81 3.33 7.05; C6 1.78 1.21 6.59; H7 2.51 0.37 6.61; C8 0.60 0.87 7.50; H9 0.95 0.70 8.53; H10 0.08 -0.03 7.16; H11 -0.12 1.70 7.51; N12 1.29 1.43 5.24; C13 1.93 0.90 4.26; H14 2.82 0.26 4.45; C15 1.60 0.99 2.84; H16 2.42 0.65 2.18; N17 0.66 1.84 2.25; C18 0.28 3.19 2.81; H19 -0.01 3.76 1.90; C20 1.49 3.93 3.39; H21 1.70 3.62 4.42; H22 2.39 3.78 2.78; H23 1.27 5.01 3.38; C24 -0.93 3.24 3.73; H25 -1.09 4.29 4.04; H26 -0.78 2.63 4.63; H27 -1.83 2.92 3.19; C28 1.03 -2.20 5.14; H29 0.79 -1.15 5.33; H30 0.18 -2.81 5.48; H31 1.91 -2.48 5.73; C32 1.28 -2.45 3.64; H33 2.19 -1.91 3.33; C34 1.51 -3.94 3.40; H35 1.66 -4.17 2.34; H36 2.42 -4.25 3.94; H37 0.68 -4.56 3.78; N38 0.17 -1.84 2.87; C39 -0.89 -2.54 2.57; H40 -0.96 -3.61 2.81; C41 -2.02 -1.89 1.95; H42 -2.98 -2.32 2.28; N43 -1.95 -0.42 2.04; C44 -2.76 0.19 3.15; H45 -2.75 1.27 2.92; C46 -4.22 -0.25 3.19; H47 -4.72 -0.09 2.22; H48 -4.34 -1.31 3.48; H49 -4.75 0.36 3.94; C50 -2.11 -0.04 4.52; H51 -2.08 -1.11 4.76; H52 -2.71 0.46 5.30; H53 -1.09 0.36 4.57; Al(s) 0.50 1.78 0.27; Al(s) -1.94 0.14 0.20; Ni(s) 0.53 -0.70 -0.17; Ni(s) -1.89 -2.48 -0.04"}, "run_times": ["a search for a fragment's poses with the learned potential PET-MAD (165 atoms): 1,870 s on 16 vCPUs (AMD EPYC).", "relaxations with a learned potential, and not DFT (165 atoms): 55 s on one shared H100.", "rev-vdW-DF2 relaxation of a slab, 6 runs (112 to 165 atoms): 39 to 1,916 s each on 16 vCPUs (AMD EPYC, AMD EPYC 9755).", "rev-vdW-DF2 single point on a slab, with a search for lower electronic states, 3 runs (112 to 165 atoms): 33 to 1,261 s each on 16 vCPUs (AMD EPYC, AMD EPYC 9755).", "r²SCAN+rVV10 single point on a slab, with a search for lower electronic states, 2 runs (112 to 165 atoms): 213 to 597 s each on 16 vCPUs (AMD EPYC, AMD EPYC 9755).", "optB88-vdW single point on a slab, with a search for lower electronic states, 2 runs (112 to 165 atoms): 73 to 231 s each on 16 vCPUs (AMD EPYC, AMD EPYC 9755).", "RPBE single point on a slab, with a search for lower electronic states, 2 runs (112 to 165 atoms): 48 to 167 s each on 16 vCPUs (AMD EPYC, AMD EPYC 9755).", "rev-vdW-DF2 force constants of an adsorbate by finite differences in the DFT code, 9 runs (165 atoms): 2,249 to 2,943 s each on 16 vCPUs (AMD EPYC 9755)."]}